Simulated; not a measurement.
{"formula": "VN", "space_group": "Fm-3m", "property": "sound speeds, the Debye temperature, and rough estimates of the thermal conductivity", "method": {"name": "Christoffel's equation for sound, starting from the crystal as relaxed in optB86b-vdW", "program": "VASP 6.6.1", "run_in": "optB86b-vdW", "by_quantity": ["Debye temperature, longitudinal speed of sound, transverse speed of sound: optB86b-vdW, from the elastic constants"], "in_general": "The elastic constants, from strained cells in the ground state's own method, give the speeds and the Debye temperature. Cahill's model gives the conductivity of a glass, and Slack's formula a rough one for the crystal, with no scattering calculated and the anharmonicity guessed from Poisson's ratio. In our test on 51 measured crystals, with r²SCAN's elastic constants, Slack's was typically off by a factor of 2.6, either way. The ground state's own program gives the stresses. Our own scripts fit the elastic constants to them, and apply the published formulas."}, "values": {"longitudinal_sound_speed_of_a_polycrystal_in_km/s": 9.36, "shear_sound_speed_of_a_polycrystal_in_km/s": 5.11, "Debye_mean_of_the_sound_speeds_in_km/s": 5.64, "highest_sound_speed_in_any_direction_in_km/s": 10.19, "lowest_sound_speed_in_any_direction_in_km/s": 4.48, "acoustic_impedance_of_a_polycrystal_in_MRayl": 58.7, "Debye_temperature_from_the_elastic_constants_in_K": 820, "least_lattice_thermal_conductivity_at_300_K_by_Cahill's_model_in_W/(m_K)": 1.69, "lattice_thermal_conductivity_at_300_K_by_Slack's_formula_in_W/(m_K)": null}, "structure": {"cell": {"a": 4.097}, "sites": [["V", "4a", 0, 0, 0], ["N", "4b", 0.5, 0.5, 0.5]], "relaxed_in": "optB86b-vdW", "starting_structure": "a measured one from the Crystallography Open Database"}, "notes_on_the_results": {"notes": ["Sound, from the elastic constants by VASP's optB86b-vdW: in a polycrystal 9.36 km/s lengthwise and 5.11 in shear, from a bulk modulus of 331 GPa, a shear modulus of 164 GPa and a density of 6.27 g/cm³. Its acoustic impedance is 58.7 MRayl.", "The three waves' speeds in km/s are 10.19, 4.48 and 4.48 along a. Over all directions they range from 4.48 to 10.19.", "Debye temperature: 820 K, from a mean speed of 5.64 km/s, which is over the single crystal's directions and weights the slowest waves most.", "Cahill's model gives 1.69 W/(m K) at 300 K for the conductivity that its lattice would have as a glass, which is roughly the least that it could have.", "In optB86b-vdW it is a metal, whose electrons carry and scatter heat, so Slack's estimate is left out."]}, "run_times": {"this_calculation": ["The learned potential PET-OMat, finite-difference Hessian to precondition DFT's relaxation, 2 runs (2 atoms): 1 s each on 4 vCPUs (AMD EPYC).", "VASP, optB86b-vdW relaxation in a fixed cell for the elastic constants, 2 runs (2 atoms, 28×28×28 k-mesh, 1 step): 97 s to 1.8 min each on 16 vCPUs (Intel Xeon).", "Together these used 54 vCPU-minutes."]}}